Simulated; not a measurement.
{"formula": "EuP5O14", "space_group": "P2_1/c", "property": "Bader charges", "method": {"name": "r²SCAN, with Bader's analysis of the density", "program": "our DFT code", "known_error": "In our tests on over 100 crystals, our DFT code's and VASP's mean charges of an element differed by 0.01 e in the median, and by about 0.3 e at most, in perchlorates, where our DFT code's match a calculation with all the electrons."}, "notes": ["Sites are numbered by element in the order of the structure's list, and are given only where an element's atoms differ by 0.05 e or more.", "A Bader charge is not an oxidation state: in a salt it's usually smaller, and in an alloy it also counts how the atoms share the space.", "Our own script averages the atoms' charges, and gives any maximum of the density on a bond between two like atoms of a non-metal or metalloid to those atoms.", "The remaining notes are on the crystal's structure and ground state.", "r²SCAN puts Eu's filled 4f levels too high, which narrows the gap of a compound of divalent Eu or closes it, and its volume can be 5% too small. It also binds trivalent Eu too weakly, by about 0.6 eV for each Eu atom beyond its usual error, in our test against measurement.", "Beside the open 4f shell of trivalent Ce, Eu or Yb, the gap in r²SCAN usually opens at the 4f levels, and was 4 to 8 times too narrow in our tests on five oxides.", "r²SCAN can choose the wrong magnetic order, or give one to a crystal that really has none."], "caution": "The crystal's structure or ground state is in some doubt; see the notes after the results.", "values": {"mean_charges_e": {"Eu": 2.36, "P": 3.88, "O": -1.56}, "charges_of_unlike_sites_e": {"O1": -1.52, "O2": -1.53, "O3": -1.6, "O4": -1.52, "O5": -1.6, "O6": -1.54, "O7": -1.52, "O8": -1.59, "O9": -1.52, "O10": -1.59, "O11": -1.6, "O12": -1.6, "O13": -1.52, "O14": -1.52}, "mean_basin_volumes_Å3": {"Eu": 14.8, "P": 2.9, "O": 15.9}}, "structure": {"cell": {"a": 8.758, "b": 8.965, "c": 12.974, "beta": 90.61}, "sites": [["Eu", "4e", 0.2214, 0.1894, 0.0016], ["P", "4e", 0.0106, 0.5081, 0.7027], ["P", "4e", 0.1843, 0.7451, 0.4998], ["P", "4e", 0.2518, 0.5468, 0.165], ["P", "4e", 0.276, 0.5518, 0.836], ["P", "4e", 0.4915, 0.0031, 0.8272], ["O", "4e", 0.0304, 0.6865, 0.9926], ["O", "4e", 0.0839, 0.1202, 0.8517], ["O", "4e", 0.0864, 0.5673, 0.2067], ["O", "4e", 0.0884, 0.1156, 0.1495], ["O", "4e", 0.1332, 0.6015, 0.77], ["O", "4e", 0.2084, 0.5823, 0.4983], ["O", "4e", 0.267, 0.0964, 0.3827], ["O", "4e", 0.2736, 0.6936, 0.1014], ["O", "4e", 0.2799, 0.0917, 0.6084], ["O", "4e", 0.2951, 0.6847, 0.9131], ["O", "4e", 0.3596, 0.5792, 0.259], ["O", "4e", 0.4154, 0.5828, 0.7649], ["O", "4e", 0.4161, 0.1155, 0.1241], ["O", "4e", 0.4219, 0.1236, 0.8884]], "relaxed_in": "r²SCAN", "starting_structure": "a calculated one from the Materials Project"}, "ground_state": {"method": "r²SCAN", "program": "our DFT code", "energy_above_hull_meV_per_atom": 0, "magnetic_order": "ferromagnetic", "kind_of_order_is_decided_in_this_method": false}, "notes_on_the_results": {"notes": ["The remaining notes are on the crystal's structure and ground state.", "Learned potentials relaxed some other structures of this formula and put them higher, and DFT didn't calculate them, so one may still be lower.", "Its Eu has a moment of about 6 μB, which marks it as trivalent, or nearly so. The real trivalent ion has no moment in its ground state, since its orbital moment, which is left out here, cancels its spin. r²SCAN also puts its one empty majority-spin 4f level at or just above the Fermi level, which closes any real gap or makes it far too narrow.", "The magnetic order is undecided, since the lowest states are too close to rank with confidence."]}, "run_times": {"this_property": ["Our DFT code, r²SCAN single point with Bader charges (80 atoms, 36 k-points, spin-polarised): 11 min on 16 vCPUs (Intel Xeon)."]}}